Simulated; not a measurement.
{"formula": "Zr2Te3", "space_group": "C2/m", "property": "band gap", "method": {"name": "HSE06, without phonons or spin–orbit coupling, but for the values that name the coupling", "program": "dft", "known_error": "In our tests HSE06 closed several narrow gaps, of up to 0.3 eV, and an optical one of 0.75 eV. A zero can also be false where the real crystal has a lower symmetry."}, "notes": ["The calculation keeps the crystal's symmetry, so it could miss a gap that needs orbitals or charges to order, or atoms to pair."], "values": {"band_gap_eV": 0.0, "band_gap_with_spin_orbit_eV": 0.0}, "structure": {"cell": {"a": 15.086, "b": 4.038, "c": 10.991, "beta": 122.64}, "sites": [["Zr", "4i", 0.146, 0, 0.3549], ["Zr", "4i", 0.2484, 0, 0.1443], ["Te", "4i", 0.1011, 0, 0.8301], ["Te", "4i", 0.3679, 0, 0.464], ["Te", "4i", 0.3841, 0, 0.8495]], "relaxed_in": "r²SCAN+rVV10", "starting_structure": "a calculated one from the Alexandria database"}, "ground_state": {"method": "r²SCAN+rVV10", "program": "dft", "energy_above_hull_meV_per_atom": 33, "band_gap_eV": 0.0, "band_gap_with_spin_orbit_eV": 0.0, "magnetic_order": "none"}, "notes_on_the_results": {"notes": ["When HSE06 is made self-consistent with spin–orbit coupling, there is still no gap.", "The remaining notes are on the crystal's structure and ground state.", "Another structure of this formula, one from the Materials Project in space group R-3, lies 31 meV per atom below the crystal."]}, "run_times": {"this_property": ["HSE06 single point with band energies (10 atoms, 54 k-points, bands at 9 k-points): 35 s on 16 vCPUs (AMD EPYC).", "r²SCAN+SOC single point with band energies (10 atoms, 108 k-points, with a search for the band edges over many further k-points): 46 s on 16 vCPUs (AMD EPYC).", "HSE06+SOC single point with band energies (10 atoms, 54 k-points, bands at 3 k-points): 2.6 min on 32 vCPUs (AMD EPYC).", "r²SCAN single point (10 atoms, 36 k-points): 7 s on 4 vCPUs (AMD EPYC).", "r²SCAN single point (10 atoms, 375 k-points): 13 s on 16 vCPUs (AMD EPYC).", "r²SCAN single point with band energies (10 atoms, 180 k-points, bands at 225 k-points): 17 s on 16 vCPUs (AMD EPYC).", "Together these used 1.9 vCPU-hours."]}}